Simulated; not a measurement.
{"layers_of": "Br", "formula": "Br", "series": "Only the coverage changes.", "face": "ZrSi₂(021)", "about": "Part of a network of reactions for the thermal atomic layer deposition of ZrSi2 on itself. The slab was cut from the crystal at rev-vdW-DF2's lattice (a = 3.698, b = 14.789, c = 3.674 Å), and is 8.9 Å thick, with its lowest 56% of atoms held and Si outermost. In rev-vdW-DF2 it had the lowest surface energy, by only 2.8%, of 36 endings of 9 low-index faces that aren't polar, each in its smallest cell, at chemical potentials midway between those of the film's equilibria with its two neighbouring solids. In rev-vdW-DF2's tests of this slab with Cl, CO and an adatom, a finer k-mesh than the energies' moved an energy of adsorption by up to 0.02 eV (1.3%), a wider cell (where the site was the same) by 0.03 eV (2.3%), and more held layers by 0.10 eV (7.1%), where the percentages are of those energies' mean size. By rev-vdW-DF2's static energies this ending would take up more Si even at the film's Si-poor limit, so a lone fragment here binds to a face that would probably be partly covered.", "method": "Plane-wave PAW DFT in our DFT code. rev-vdW-DF2 made the structures and vibrations, from starts that learned potentials proposed, and r²SCAN+rVV10, optB88-vdW and RPBE are single points on those structures. optB88-vdW is close kin to rev-vdW-DF2, so their agreement shows little. RPBE has no dispersion, so it binds large fragments too weakly, to the slab and to each other. A star marks what is adsorbed. Energies are electronic, with no zero-point energy unless they say so. PET-MAD ran with D3 dispersion. The slab is Zr18Si36, with its lowest 30 atoms held, in a cell of 0.92 nm² by 25 Å, with a dipole correction. Its k-mesh is 2×2 shifted for structures and 3×3 for energies, which are extrapolated from a Gaussian smearing of 0.2 eV. Each energy had a search for lower electronic states. rev-vdW-DF2's also tested for a magnet, and the other methods have spin only where it found one. Each layer is the lowest that was found with every copy whole and touching the slab, and with no atom of the slab over about 1.8 Å from its site. It has to repeat with the cell, so an order that doesn't fit is missed. Copies may not come within bonding distance, of about 1.25 single bonds, except by metal, Si or B atoms, or as bare P. Nothing here tests a layer against breaking up, or against a compound of the film.", "known_errors": ["Against 9 binding energies of H, O and small molecules on Ru, Rh and Ir, derived from measurements, the mean absolute error was 0.33 eV (29% of the mean size) in rev-vdW-DF2, 0.49 (43%) in r²SCAN+rVV10, 0.33 (29%) in optB88-vdW and 0.29 (25%) in RPBE. In rev-vdW-DF2, all of them were too strong. RPBE's error is mostly that of NH₃ and two alkanes, which it binds too weakly or not at all. In rev-vdW-DF2, 7 differences between them of over 0.2 eV (0.61 on average) were 25% off, and 100% had the right sign. So rev-vdW-DF2 missed our pass mark (0.2 eV and 25%, with differences under 50% off and 85% right in sign). Trends between faces are barely tested. No measured case had a halogen, a precursor or a large ligand, or was on Mo or a compound.", "Against the 7 densest layers seen in vacuum on Ru and Rh, the mean absolute error was 0.10 of a layer (17% of the mean size) in rev-vdW-DF2, 0.14 (23%) in r²SCAN+rVV10, 0.10 (17%) in optB88-vdW and 0.08 (14%) in RPBE. Ours end where one more molecule binds by under 30 kT, partly at assumed temperatures, and Cl's and Br's were 56% and 31% too dense in rev-vdW-DF2, though slow sticking may limit the measured ones. Against 2 measured falls of binding with coverage on Ru, the mean absolute error was 0.18 eV (41% of the mean size) in rev-vdW-DF2, 0.15 (34%) in r²SCAN+rVV10, 0.18 (40%) in optB88-vdW and 0.07 (16%) in RPBE. So rev-vdW-DF2 met our pass mark (20% in the layers, and 0.2 eV and 50% in the falls). No measured case was of a large ligand, or on Mo or a compound.", "For 42 random fragments and faces, a search twice as long from another seed differed by 0.010 eV a copy on average over 216 counts (4% of their mean change with coverage), and 0.24 at worst, where no atom of the slab had moved by over 0.8 Å. Where one had, it was 0.037 eV a copy on average over 69 counts (11% of their mean change with coverage), and 0.23 at worst.", "In 54 random cases with no spin in the narrower cells, VASP's r²SCAN+rVV10 gave the changes in a copy's mean energy with coverage within 0.011 eV of this program's on average (2.4% of their mean size), and 0.05 eV at worst."], "search": "At each count the learned potential PET-MAD began 64 to 80 relaxations, of ordered and random arrangements and of changes to the lowest. Another learned potential also ranked the lowest, with short anneals. DFT relaxed up to 4 of each count, and a lower one may exist.", "reaction": "½ Br2(g) → Br*", "how_to_read": "A further copy's energy is the mean for those added since the row before. Structures have z from the clean slab's highest atom. Only the last listed copy vibrates, with everything else still, and it needn't be a typical one.", "clean_face_in_rev-vdW-DF2": {"sides_Å": [[9.95, 0.0], [-3.76, 9.21]], "repeats_of_its_smallest_cell": 3, "work_function_eV": 4.95, "highest_atoms_Å": "Si 7.22 1.83 -2.34; Si -0.66 4.90 -2.34; Si 1.40 7.97 -2.34; Si 4.32 6.01 -1.93; Si -3.57 9.08 -1.93; Si 2.26 2.94 -1.93; Zr 6.62 4.46 -1.29; Zr -1.27 7.53 -1.29; Zr 4.56 1.40 -1.29; Zr -0.40 2.49 -1.06; Zr 1.67 5.56 -1.06; Zr 3.73 8.63 -1.06; Si 3.88 4.08 -0.41; Si 5.93 7.15 -0.41; Si 1.81 1.01 -0.41; Si 7.02 1.96 0.00; Si -0.86 5.03 0.00; Si 1.20 8.10 0.00"}, "layers": [{"copies": 1, "per_nm²": 1.1, "each_further_copy_eV": {"rev-vdW-DF2": -2.24, "r²SCAN+rVV10": -2.43, "optB88-vdW": -2.23, "RPBE": -1.81, "range": "0.62 eV, 28% of their mean size (0.20 eV without RPBE)", "signs": "agree"}, "in_rev-vdW-DF2": {"copies_by_their_bonds": {"Br to 1 Si and 1 Zr": 1}, "bonds_to_the_slab_Å": {"Br–Si": "2.37", "Br–Zr": "2.83"}, "mean_bader_charge_e": -0.6, "work_function_eV": 4.83, "largest_move_of_a_slab_atom_Å": 0.29, "the_last_copy's_wavenumbers_cm-1": "57 91 170", "structure_Å": "Br 2.93 4.70 1.33"}}, {"copies": 2, "per_nm²": 2.2, "each_further_copy_eV": {"rev-vdW-DF2": -2.2, "r²SCAN+rVV10": -2.39, "optB88-vdW": -2.19, "RPBE": -1.74, "range": "0.65 eV, 31% of their mean size (0.20 eV without RPBE)", "signs": "agree"}, "mean_of_all_copies_eV": {"rev-vdW-DF2": -2.22, "r²SCAN+rVV10": -2.41, "optB88-vdW": -2.21, "RPBE": -1.78}, "in_rev-vdW-DF2": {"copies_by_their_bonds": {"Br to 1 Si and 1 Zr": 2}, "bonds_to_the_slab_Å": {"Br–Si": "2.37", "Br–Zr": "2.83"}, "to_the_nearest_other_copy_Å": "3.83", "mean_bader_charge_e": -0.6, "work_function_eV": 4.69, "largest_move_of_a_slab_atom_Å": 0.3, "the_last_copy's_wavenumbers_cm-1": "65 90 169", "structure_Å": "Br 2.98 4.76 1.34; Br 0.85 1.58 1.34"}}, {"copies": 3, "per_nm²": 3.3, "each_further_copy_eV": {"rev-vdW-DF2": -2.12, "r²SCAN+rVV10": -2.3, "optB88-vdW": -2.11, "RPBE": -1.61, "range": "0.69 eV, 34% of their mean size (0.19 eV without RPBE)", "signs": "agree"}, "mean_of_all_copies_eV": {"rev-vdW-DF2": -2.19, "r²SCAN+rVV10": -2.37, "optB88-vdW": -2.18, "RPBE": -1.72}, "in_rev-vdW-DF2": {"copies_by_their_bonds": {"Br to 1 Si and 1 Zr": 3}, "bonds_to_the_slab_Å": {"Br–Si": "2.37", "Br–Zr": "2.83"}, "to_the_nearest_other_copy_Å": "3.70", "mean_bader_charge_e": -0.6, "work_function_eV": 4.55, "largest_move_of_a_slab_atom_Å": 0.31, "the_last_copy's_wavenumbers_cm-1": "79 88 167", "structure_Å": "Br 2.95 4.70 1.34; Br 0.89 1.63 1.34; Br 5.01 7.77 1.34"}}, {"copies": 4, "per_nm²": 4.4, "each_further_copy_eV": {"rev-vdW-DF2": -1.63, "r²SCAN+rVV10": -1.74, "optB88-vdW": -1.67, "RPBE": -1.34, "range": "0.40 eV, 25% of their mean size (0.11 eV without RPBE)", "signs": "agree"}, "mean_of_all_copies_eV": {"rev-vdW-DF2": -2.05, "r²SCAN+rVV10": -2.22, "optB88-vdW": -2.05, "RPBE": -1.63}, "in_rev-vdW-DF2": {"copies_by_their_bonds": {"Br to 1 Si and 1 Zr": 3, "Br to 1 Si": 1}, "bonds_to_the_slab_Å": {"Br–Si": "2.32 to 2.37", "Br–Zr": "2.82 to 2.83"}, "to_the_nearest_other_copy_Å": "3.70 to 4.28", "mean_bader_charge_e": -0.6, "work_function_eV": 4.9, "largest_move_of_a_slab_atom_Å": 0.32, "the_last_copy_is_bonded": "Br to 1 Si", "the_last_copy's_wavenumbers_cm-1": "27 33 169", "structure_Å": "Br 2.96 4.69 1.34; Br 0.90 1.62 1.34; Br 5.02 7.76 1.34; Br 0.61 8.51 2.24"}}, {"copies": 5, "per_nm²": 5.5, "each_further_copy_eV": {"rev-vdW-DF2": -1.59, "r²SCAN+rVV10": -1.67, "optB88-vdW": -1.6, "RPBE": -1.0, "range": "0.67 eV, 46% of their mean size (0.08 eV without RPBE)", "signs": "agree"}, "mean_of_all_copies_eV": {"rev-vdW-DF2": -1.96, "r²SCAN+rVV10": -2.11, "optB88-vdW": -1.96, "RPBE": -1.5}, "in_rev-vdW-DF2": {"copies_by_their_bonds": {"Br to 1 Si and 1 Zr": 5}, "bonds_to_the_slab_Å": {"Br–Si": "2.36 to 2.43", "Br–Zr": "2.82 to 3.07"}, "to_the_nearest_other_copy_Å": "3.67 to 3.79", "mean_bader_charge_e": -0.58, "work_function_eV": 4.78, "largest_move_of_a_slab_atom_Å": 0.33, "the_last_copy's_wavenumbers_cm-1": "82 98 170", "structure_Å": "Br 0.94 1.60 1.37; Br 5.34 1.79 1.70; Br 2.96 4.71 1.31; Br -1.34 6.66 1.70; Br 5.00 7.76 1.31"}}, {"copies": 6, "per_nm²": 6.6, "each_further_copy_eV": {"rev-vdW-DF2": -1.58, "r²SCAN+rVV10": -1.68, "optB88-vdW": -1.59, "RPBE": -0.98, "range": "0.70 eV, 48% of their mean size (0.10 eV without RPBE)", "signs": "agree"}, "mean_of_all_copies_eV": {"rev-vdW-DF2": -1.89, "r²SCAN+rVV10": -2.04, "optB88-vdW": -1.9, "RPBE": -1.41}, "in_rev-vdW-DF2": {"copies_by_their_bonds": {"Br to 1 Si and 1 Zr": 6}, "bonds_to_the_slab_Å": {"Br–Si": "2.36 to 2.46", "Br–Zr": "2.82 to 3.01"}, "to_the_nearest_other_copy_Å": "3.70", "mean_bader_charge_e": -0.57, "work_function_eV": 4.89, "largest_move_of_a_slab_atom_Å": 0.33, "the_last_copy's_wavenumbers_cm-1": "82 99 172", "structure_Å": "Br 2.95 4.63 1.32; Br -1.31 6.70 1.65; Br 0.75 9.77 1.65; Br 0.89 1.56 1.32; Br 6.57 3.63 1.65; Br 5.01 7.70 1.32"}}, {"copies": 7, "per_nm²": 7.6, "each_further_copy_eV": {"rev-vdW-DF2": -0.87, "r²SCAN+rVV10": -0.92, "optB88-vdW": -0.89, "RPBE": -0.24, "range": "0.68 eV, 93% of their mean size (0.05 eV without RPBE)", "signs": "agree"}, "mean_of_all_copies_eV": {"rev-vdW-DF2": -1.75, "r²SCAN+rVV10": -1.88, "optB88-vdW": -1.75, "RPBE": -1.25}, "in_rev-vdW-DF2": {"copies_by_their_bonds": {"Br to 1 Si and 1 Zr": 5, "Br to 1 Si": 1, "Br to 1 Zr": 1}, "bonds_to_the_slab_Å": {"Br–Si": "2.34 to 2.50", "Br–Zr": "2.69 to 2.94"}, "to_the_nearest_other_copy_Å": "3.37 to 3.55", "mean_bader_charge_e": -0.55, "work_function_eV": 5.23, "largest_move_of_a_slab_atom_Å": 0.34, "the_last_copy_is_bonded": "Br to 1 Si and 1 Zr", "the_last_copy's_wavenumbers_cm-1": "82 116 171", "structure_Å": "Br 2.89 4.66 1.25; Br -0.42 4.71 2.48; Br 5.19 1.58 1.61; Br -0.67 7.99 1.55; Br 0.96 1.67 1.27; Br 6.31 4.75 1.48; Br 5.04 7.92 1.32"}}, {"copies": 8, "per_nm²": 8.7, "each_further_copy_eV": {"rev-vdW-DF2": -0.98, "r²SCAN+rVV10": -1.03, "optB88-vdW": -1.01, "RPBE": -0.29, "range": "0.74 eV, 89% of their mean size (0.05 eV without RPBE)", "signs": "agree"}, "mean_of_all_copies_eV": {"rev-vdW-DF2": -1.65, "r²SCAN+rVV10": -1.77, "optB88-vdW": -1.66, "RPBE": -1.13}, "in_rev-vdW-DF2": {"copies_by_their_bonds": {"Br to 1 Si and 1 Zr": 3, "Br to 1 Zr": 3, "Br to 1 Si": 2}, "bonds_to_the_slab_Å": {"Br–Si": "2.31 to 2.34", "Br–Zr": "2.66 to 2.74"}, "to_the_nearest_other_copy_Å": "3.35 to 3.45", "mean_bader_charge_e": -0.53, "work_function_eV": 5.54, "largest_move_of_a_slab_atom_Å": 0.34, "the_last_copy_is_bonded": "Br to 1 Zr", "the_last_copy's_wavenumbers_cm-1": "70 110 153", "structure_Å": "Br 0.82 1.68 1.23; Br 6.27 4.69 1.47; Br 4.25 1.44 1.47; Br -0.39 4.78 2.49; Br 4.99 7.85 1.25; Br 2.86 4.69 1.25; Br 7.44 1.62 2.49; Br -1.43 7.80 1.47"}}, {"copies": 9, "per_nm²": 9.8, "each_further_copy_eV": {"rev-vdW-DF2": -1.06, "r²SCAN+rVV10": -1.2, "optB88-vdW": -1.08, "RPBE": -0.49, "range": "0.71 eV, 74% of their mean size (0.14 eV without RPBE)", "signs": "agree"}, "mean_of_all_copies_eV": {"rev-vdW-DF2": -1.59, "r²SCAN+rVV10": -1.71, "optB88-vdW": -1.6, "RPBE": -1.06}, "in_rev-vdW-DF2": {"copies_by_their_bonds": {"Br to 1 Si and 1 Zr": 3, "Br to 1 Zr": 3, "Br to 1 Si": 3}, "bonds_to_the_slab_Å": {"Br–Si": "2.29 to 2.33", "Br–Zr": "2.65 to 2.73"}, "to_the_nearest_other_copy_Å": "3.40 to 3.41", "mean_bader_charge_e": -0.53, "work_function_eV": 5.61, "largest_move_of_a_slab_atom_Å": 0.35, "the_last_copy_is_bonded": "Br to 1 Si", "the_last_copy's_wavenumbers_cm-1": "87 90 169", "structure_Å": "Br 4.92 7.83 1.22; Br 4.19 1.64 1.44; Br 0.80 1.69 1.22; Br 1.62 7.82 2.49; Br 6.25 4.71 1.44; Br 7.44 1.68 2.49; Br -1.63 7.78 1.44; Br 2.86 4.76 1.22; Br -0.45 4.75 2.49"}}], "denser_layers": "With 10 copies PET-MAD's relaxations left no such layer: one of the slab's atoms left its site (62 starts); a copy rose out of contact with the slab (1 start); two copies came within bonding distance (1 start). DFT didn't try that count. So the last row is where the search ended, and a real layer may saturate before or after it.", "whether_the_methods_agree_on_further_copies": {"margin_eV": 0.05, "on_each_member's_sign": {"agree": 9, "disagree": 0}, "on_each_pair's_order": {"agree": 31, "disagree": 0, "too_close_to_tell": 5}}, "run_times": ["a search for a fragment's layers with the learned potential PET-MAD (66 atoms): 1,224 s on 16 vCPUs (AMD EPYC).", "anneals by molecular dynamics, and relaxations with a learned potential, and not DFT, 9 runs (55 to 63 atoms): 34 to 96 s each on one shared H100.", "relaxations with a learned potential, and not DFT, 9 runs (55 to 63 atoms): 1 to 2 s each on one shared H100.", "rev-vdW-DF2 relaxation of a slab in our DFT code, 31 runs (54 to 63 atoms): 18 to 331 s each on 16 vCPUs (AMD EPYC, Intel Xeon).", "rev-vdW-DF2 single point on a slab in our DFT code, with a search for lower electronic states, 11 runs (54 to 63 atoms): 11 to 471 s each on 16 vCPUs (AMD EPYC, Intel Xeon).", "r²SCAN+rVV10 single point on a slab in our DFT code, with a search for lower electronic states, 10 runs (54 to 63 atoms): 50 to 202 s each on 16 vCPUs (AMD EPYC, Intel Xeon).", "optB88-vdW single point on a slab in our DFT code, with a search for lower electronic states, 10 runs (54 to 63 atoms): 17 to 83 s each on 16 vCPUs (AMD EPYC, Intel Xeon).", "RPBE single point on a slab in our DFT code, with a search for lower electronic states, 10 runs (54 to 63 atoms): 15 to 60 s each on 16 vCPUs (AMD EPYC, Intel Xeon).", "rev-vdW-DF2 force constants of an adsorbate by finite differences in our DFT code, 9 runs (55 to 63 atoms): 40 to 204 s each on 16 vCPUs (AMD EPYC, Intel Xeon)."]}